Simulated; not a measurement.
{"formula": "MgZrWO6", "space_group": "P4_2nm", "property": "spin–orbit splittings at the band edges", "method": {"name": "r²SCAN with spin–orbit coupling", "program": "dft", "known_error": "In our tests on 11 semiconductors with no atom heavier than tellurium, r²SCAN's split-off energies were typically 5% under the measured ones (in Carrier and Wei, arXiv:cond-mat/0403409), while its gaps are usually too narrow, and its spin splittings have had only one test against measurement (Sakano et al., arXiv:1205.3005)."}, "notes": ["The bands, and so the gap, were made self-consistent with spin–orbit coupling, with no atom moved.", "Coordinates of k are in the reciprocal axes of the conventional cell.", "The remaining notes are on the crystal's structure and ground state.", "The gap in r²SCAN is typically 20 to 30% too narrow, by our tests."], "structure": {"cell": {"a": 4.75, "c": 9.275}, "sites": [["Mg", "2a", 0, 0, 0], ["Zr", "2a", 0, 0, 0.3316], ["W", "2a", 0, 0, 0.667], ["O", "4c", 0.1906, 0.1906, 0.5149], ["O", "4c", 0.1908, 0.1908, 0.8217], ["O", "4c", 0.2126, 0.2126, 0.1691]], "relaxed_in": "r²SCAN", "starting_structure": "a calculated one from the Alexandria database"}, "values": {"r²SCAN_gap_without_the_coupling_eV": 2.87, "r²SCAN_gap_with_the_coupling_eV": 2.81, "valence_top_at": "Γ", "conduction_bottom_at": "near k = (0.17, 0, 0)", "valence_spin_splitting_meV": 0, "valence_spin_splitting_coefficient_α_eV_Å": "under 0.05", "conduction_spin_splitting_meV": 44}, "ground_state": {"method": "r²SCAN", "program": "dft", "energy_above_hull_meV_per_atom": 73, "magnetic_order": "none"}, "notes_on_the_results": {"notes": ["Without the coupling, neither edge is a threefold level that lies clear of the other bands, so no split-off energy is given.", "Spins at the valence edge: the band's two branches lie within 1 meV of each other. Near Γ they have no splitting that is linear in k, or one with a coefficient under 0.05 eV Å.", "Spins at the conduction edge: the band's two branches lie 44 meV apart. The edge is a valley away from the k-points at which time reversal makes them meet, so it has no linear coefficient. Of such points the band comes nearest to the edge at Γ, 18 meV higher, near which its branches part by 2αk, with α of 0.13 eV Å across [0 0 1] and next to nothing along it."]}, "run_times": {"this_property": ["r²SCAN+SOC single point with band energies (18 atoms, 75 k-points, with a search for the band edges over many further k-points): 35 s on 16 vCPUs (AMD EPYC)."]}}